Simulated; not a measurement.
{"formula": "Zr6PtZn5", "space_group": "Immm", "property": "Bader charges", "method": {"name": "r²SCAN, with Bader's analysis of the density", "program": "our DFT code", "known_error": "In our tests on over 100 crystals, our DFT code's and VASP's mean charges of an element differed by 0.01 e in the median, and by about 0.3 e at most, in perchlorates, where our DFT code's match a calculation with all the electrons."}, "notes": ["Sites are numbered by element in the order of the structure's list, and are given only where an element's atoms differ by 0.05 e or more.", "A Bader charge is not an oxidation state: in a salt it's usually smaller, and in an alloy it also counts how the atoms share the space.", "Our own script averages the atoms' charges, and gives any maximum of the density on a bond between two like atoms of a non-metal or metalloid to those atoms.", "Electrons between the atoms, as in an electride, count as an atom's unless the density has a maximum there.", "The values leave out spin–orbit coupling."], "caution": "The crystal's structure or ground state is in some doubt; see the notes after the results.", "values": {"mean_charges_e": {"Zr": 1.22, "Pt": -2.2, "Zn": -1.03}, "charges_of_unlike_sites_e": {"Zr1": 1.3, "Zr2": 1.19, "Zn1": -0.95, "Zn2": -0.96, "Zn3": -1.14}, "mean_basin_volumes_Å3": {"Zr": 16.2, "Pt": 26.7, "Zn": 19.5}}, "structure": {"cell": {"a": 4.73, "b": 6.564, "c": 14.248}, "sites": [["Zr", "4g", 0, 0.2509, 0], ["Zr", "8l", 0, 0.2497, 0.3334], ["Pt", "2b", 0, 0.5, 0.5], ["Zn", "2c", 0.5, 0.5, 0], ["Zn", "4i", 0, 0, 0.1695], ["Zn", "4j", 0.5, 0, 0.3325]], "relaxed_in": "r²SCAN", "starting_structure": "a calculated one from the Alexandria database"}, "ground_state": {"method": "r²SCAN", "program": "our DFT code", "energy_above_hull_meV_per_atom": 65, "magnetic_order": "ferromagnetic", "kind_of_order_is_decided_in_this_method": false}, "notes_on_the_results": {"notes": ["The remaining notes are on the crystal's structure and ground state.", "The magnetic order is undecided, since the lowest states are too close to rank with confidence. DFT often gives a metal weak moments that the real one lacks, so this one's may not be real."]}, "run_times": {"this_property": ["Our DFT code, r²SCAN single point with Bader charges (12 atoms, 432 k-points, spin-polarised): 53 s on 16 vCPUs (AMD EPYC)."]}}